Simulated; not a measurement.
{"what": "The passage of one Mo atom through monolayer 1H-MoS₂ with O in place of one S of the upper face.", "series": ["Metals through monolayer 1H-MoS₂ with O in place of one S of the upper face (the metal changes)", "Mo through openings in monolayer 1H-MoS₂ (the opening changes)", "Mo through sheets with O in place of one chalcogen of the upper face (the sheet changes)"], "method": "Plane-wave PAW DFT in our DFT code, with a smooth cutoff about 540 eV, Gaussian smearing of 0.01 eV, a dipole correction and a search for lower electronic states at each minimum and top. Structures, and every value that names no other method, are from r²SCAN+rVV10 on Γ alone, at its own lattice constant. The values of HSE06+rVV10, rev-vdW-DF2, RPBE are single points at those structures, and not their own minima or saddles. HSE06's rVV10 has our DFT code's own fitted damping. RPBE has no dispersion. Each value under energies includes the change that r²SCAN+rVV10 gave on a Γ-centred 3×3 k-mesh. The periodic cell is neutral, with one guest, and the sheet free-standing, with no substrate, metal film or field. Energies are static, with no zero-point or thermal terms, and with collinear spin and no spin–orbit coupling.", "search": "The learned potential PET-MAD-S 1.6 proposed the structures: it dropped the atom on up to ten spots of each face (or of one, where they're alike) and put it at 16 random places in the sheet, all within 2.4 Å of the defect's middle, and relaxed 11 ways through, of which 2 had their minima relaxed in DFT. The minima and tops given here were then relaxed in r²SCAN+rVV10, with every atom free and the cell fixed, the tops by a climbing elastic band. The atom was also dropped into the widest channel in r²SCAN+rVV10 itself. The path is the lowest over all those hops, which may be joined through copies by symmetry. Hops that looked far lower than the highest weren't climbed. No path was tried on which the atom stays behind in place of one of the sheet's, so a lower route may exist.", "lab_check": "The barriers are unchecked, as we found no measured one for a metal's passage through a known opening. Against related measurements, mostly on supported sheets or bulk crystals, r²SCAN+rVV10 missed two of our marks. Taking a top under the free atom's energy plus 0.3 eV as passable, it gave 4 of 5 reported outcomes (3 of them inferred with DFT's help), but not the only one that was blocked, Au at bilayer silica. For K on graphene it gave a binding 46% (0.46 eV) stronger, and a height just over 7% lower, than those on graphite, against marks of 25% and 7%. It met our marks on 6 bond lengths in graphene's holes (1.2% off on average; 4 are EXAFS fits of N-doped carbon powders) and on adatoms' sites and magnetism (5 of 6 right, but not Co's site).", "known_errors": "The search can miss a lower path or minimum. A second one, with other random starts and twice the effort, moved 5 of 58 random cases' barriers by over 0.1 eV: one down by 0.4 eV (53%), and four up by 8 to 14%. Another learned potential led DFT to a barrier over 0.1 eV lower in 2 of 27 (by 4 to 5%), and to such a deeper minimum in 1 of 28 (by 7% of its binding). Cells about twice as large moved 10 barriers by 0.05 eV on average (1.5% of their mean, but 45% of the smallest), and their binding energies by up to 7%, though the cases that depend most on the k-mesh weren't among them. In 4 cases VASP, on the same structures, differed by up to 0.02 eV in the barrier (at most 8%) and up to 0.13 eV in the binding energy (29% of that one).", "definitions": "A minimum counts if the guest has pulled none of the sheet's atoms from its place and lies within 3.2 Å of the defect's axis, or else only where no other was found. A landing is the lowest such one that an atom dropped from that side relaxed into, which can lie within the sheet, or at which the proposed paths stopped at over 2.1 Å from the middle on that side, if the way from there has the same top. A barrier is the path's top over that landing, so it leaves out the energy to get away again afterwards. The binding energy is the free atom's and the empty sheet's, less that of the deepest minimum that counts, which needn't lie on the path. A height is over the sheet's middle plane, as that lies about the atom. The solid metal is bcc Mo.", "empty_sheet": {"cell": "Mo27S53O1", "unstrained_lattice_constant_A": 3.172, "faces_are_alike": false, "widest_straight_channel_radius_to_the_nuclei_A": 1.78, "cell_moment_muB": {"r²SCAN+rVV10": 0.0, "HSE06+rVV10": 0.0, "rev-vdW-DF2": 0.0, "RPBE": 0.0}, "highest_filled_and_lowest_empty_level_from_the_upper_vacuum_eV": {"r²SCAN+rVV10": [-6.13, -4.46], "HSE06+rVV10": [-6.46, -4.34]}, "about": "This is the lowest form that was found from starts near the plain cut. One whose atoms have hopped to other sites could be lower.", "largest_move_as_the_opening_relaxed_A": 0.18}, "free_atom_moment_muB": {"r²SCAN+rVV10": 6.0, "HSE06+rVV10": 6.0, "rev-vdW-DF2": 6.0, "RPBE": 6.0}, "outcome": "A trap lies on the path, out of which the atom has to climb about 2.4 eV in r²SCAN+rVV10, more than the barrier from above. On the way from below the atom meets a trap, out of which it has to climb about 3.2 eV in r²SCAN+rVV10, more than the barrier from that side. In r²SCAN+rVV10 the cell's moment is 4 μB at the upper landing and 0 at the top, so the barrier assumes that the spin changes freely on the way.", "energies": {"barrier_from_above_eV": {"r²SCAN+rVV10": 2.26, "HSE06+rVV10": 1.78, "rev-vdW-DF2": 1.89, "RPBE": 2.34}, "barrier_from_below_eV": {"r²SCAN+rVV10": 2.15, "HSE06+rVV10": 1.66, "rev-vdW-DF2": 1.84, "RPBE": 2.43}, "binding_energy_eV": {"r²SCAN+rVV10": 2.52, "HSE06+rVV10": 2.59, "rev-vdW-DF2": 3.28, "RPBE": 2.08}, "top_over_the_free_atom_eV": {"r²SCAN+rVV10": 0.91, "HSE06+rVV10": 0.4, "rev-vdW-DF2": 0.07, "RPBE": 1.53}, "top_over_the_deepest_minimum_eV": {"r²SCAN+rVV10": 3.42, "HSE06+rVV10": 2.99, "rev-vdW-DF2": 3.35, "RPBE": 3.6}, "deepest_minimum_over_the_solid_metal_eV": {"r²SCAN+rVV10": 3.47}, "top_over_the_solid_metal_eV": {"r²SCAN+rVV10": 6.9}, "deepest_minimum_over_an_adatom_on_the_perfect_sheet_eV": {"r²SCAN+rVV10": -1.34, "HSE06+rVV10": -1.38, "rev-vdW-DF2": -1.57, "RPBE": -1.26}, "top_over_an_adatom_on_the_perfect_sheet_eV": {"r²SCAN+rVV10": 2.09, "HSE06+rVV10": 1.61, "rev-vdW-DF2": 1.77, "RPBE": 2.35}}, "landing_from_above": {"nearest_neighbours_A": {"O": [2.1], "S": [2.25, 2.56, 2.71], "Mo": [2.65, 3.25]}, "guest_hirshfeld_moment_muB": 2.74, "guest_bader_charge_e": 1.04, "sheet_bonds_opened": ["Mo–S from 2.41 to 3.39 Å"], "largest_move_of_a_sheet_atom_A": 0.81, "cell_moment_muB": {"r²SCAN+rVV10": 4.0, "HSE06+rVV10": 4.0, "rev-vdW-DF2": 4.0, "RPBE": 4.0}, "highest_filled_and_lowest_empty_level_from_the_upper_vacuum_eV": {"r²SCAN+rVV10": [-4.87, -4.25], "HSE06+rVV10": [-5.07, -4.13]}}, "landing_from_below": {"nearest_neighbours_A": {"S": [2.27, 2.35, 2.36], "Mo": [2.82]}, "guest_hirshfeld_moment_muB": 2.89, "guest_bader_charge_e": 0.92, "largest_move_of_a_sheet_atom_A": 0.44, "cell_moment_muB": {"r²SCAN+rVV10": 4.0, "HSE06+rVV10": 4.0, "rev-vdW-DF2": 4.0, "RPBE": 4.0}, "highest_filled_and_lowest_empty_level_from_the_upper_vacuum_eV": {"r²SCAN+rVV10": [-5.16, -4.54], "HSE06+rVV10": [-5.38, -4.35]}}, "top_of_the_path": {"nearest_neighbours_A": {"O": [2.1], "S": [2.31, 2.34, 2.58, 2.7], "Mo": [2.45, 2.52, 2.54]}, "guest_hirshfeld_moment_muB": 0.0, "guest_bader_charge_e": 1.2, "sheet_bonds_opened": ["Mo–S from 2.41 to 4.07 Å", "Mo–S from 2.40 to 3.65 Å"], "sheet_bonds_made": ["Mo–S from 3.91 to 2.53 Å", "Mo–S from 3.93 to 2.55 Å"], "largest_move_of_a_sheet_atom_A": 1.42, "cell_moment_muB": {"r²SCAN+rVV10": 0.0, "HSE06+rVV10": 0.0, "rev-vdW-DF2": 0.0, "RPBE": 0.0}, "highest_filled_and_lowest_empty_level_from_the_upper_vacuum_eV": {"r²SCAN+rVV10": [-5.46, -4.86], "HSE06+rVV10": [-5.74, -4.71]}, "energy_of_bending_the_sheet_alone_eV": 7.5}, "structures": {"about": "Cartesian positions in Å, from r²SCAN+rVV10, of the guest and of 24 of the sheet's atoms about its way.", "cell": [[14.276, 8.242, 0.0], [-14.276, 8.242, 0.0], [0.0, 0.0, 17.0]], "empty": ["Mo 3.16 -1.82 -0.02", "Mo 1.52 0.88 -0.08", "S 3.10 0.01 1.53", "S 3.17 0.01 -1.58", "Mo -1.52 0.88 -0.08", "O 0.00 0.00 1.00", "S 0.00 0.00 -1.73", "S -1.55 2.68 1.53", "S -1.60 2.74 -1.58", "Mo 0.00 3.64 -0.02", "S 1.55 2.68 1.53", "S 1.60 2.74 -1.58", "Mo -1.57 -4.56 0.00", "Mo -3.16 -1.82 -0.02", "S -1.54 -2.68 1.53", "S -1.57 -2.75 -1.58", "Mo 1.57 -4.56 0.00", "Mo 0.00 -1.75 -0.08", "S 1.54 -2.68 1.53", "S 1.57 -2.75 -1.58", "S -4.73 -2.73 1.56", "Mo -4.74 0.92 0.00", "S -3.10 0.01 1.53", "S -3.17 0.01 -1.58"], "landing_from_above": ["Mo -0.78 -1.25 2.27", "Mo 3.16 -1.82 -0.05", "Mo 1.59 0.96 -0.18", "S 3.11 0.04 1.45", "S 3.21 0.00 -1.66", "Mo -1.49 0.94 -0.11", "O 0.10 0.12 0.95", "S 0.01 0.11 -1.82", "S -1.52 2.73 1.49", "S -1.61 2.76 -1.63", "Mo 0.01 3.67 -0.09", "S 1.58 2.72 1.44", "S 1.63 2.81 -1.68", "Mo -1.61 -4.62 0.11", "Mo -3.15 -1.89 0.14", "S -1.99 -3.13 2.03", "S -1.59 -2.77 -1.45", "Mo 1.55 -4.55 0.06", "Mo 0.06 -1.64 -0.21", "S 1.46 -2.59 1.53", "S 1.60 -2.80 -1.61", "S -4.82 -2.78 1.62", "Mo -4.72 0.90 0.05", "S -2.93 -0.02 1.67", "S -3.16 -0.06 -1.48"], "landing_from_below": ["Mo 0.00 -1.74 -2.95", "Mo 3.17 -1.81 -0.04", "Mo 1.53 0.90 -0.13", "S 3.08 0.01 1.50", "S 3.19 0.02 -1.61", "Mo -1.53 0.90 -0.13", "O 0.00 -0.03 0.87", "S 0.00 0.33 -2.02", "S -1.55 2.66 1.52", "S -1.62 2.79 -1.59", "Mo 0.00 3.65 -0.02", "S 1.55 2.66 1.52", "S 1.62 2.79 -1.59", "Mo -1.58 -4.60 0.01", "Mo -3.17 -1.81 -0.04", "S -1.54 -2.68 1.48", "S -1.63 -2.82 -1.64", "Mo 1.58 -4.60 0.01", "Mo 0.00 -1.80 -0.13", "S 1.54 -2.68 1.48", "S 1.63 -2.82 -1.64", "S -4.72 -2.72 1.56", "Mo -4.74 0.92 0.00", "S -3.08 0.01 1.50", "S -3.19 0.02 -1.61"], "top_of_the_path": ["Mo -1.13 -1.29 0.28", "Mo 3.52 -2.13 -0.05", "Mo 1.50 1.30 -0.15", "S 2.97 -0.10 1.39", "S 3.10 -0.07 -1.60", "Mo -1.55 1.20 -0.08", "O 0.05 0.29 1.00", "S -0.06 0.16 -1.73", "S -1.55 2.87 1.56", "S -1.64 2.91 -1.67", "Mo -0.03 3.80 -0.07", "S 1.53 2.90 1.54", "S 1.57 2.99 -1.74", "Mo -1.65 -4.61 0.10", "Mo -3.52 -2.07 0.06", "S -1.83 -2.87 1.81", "S -1.74 -2.76 -1.42", "Mo 1.62 -4.64 0.00", "Mo 1.27 -1.14 -0.18", "S 1.68 -2.79 1.50", "S 1.81 -2.88 -1.65", "S -5.00 -2.88 1.68", "Mo -4.73 0.87 0.04", "S -3.03 -0.07 1.53", "S -3.16 -0.09 -1.45"]}, "run_times": ["relaxation with r²SCAN+rVV10 in our DFT code (3 atoms): 6 s on 8 vCPUs (AMD EPYC).", "starting structures, relaxed by the learned potential PET-MAD-S 1.6 (81 atoms): 47 s on 4 vCPUs (AMD EPYC).", "r²SCAN+rVV10 relaxations in our DFT code, with searches for lower electronic states, 21 runs (81 to 82 atoms): 110 to 1,035 s each on 16 vCPUs (AMD EPYC).", "a search for resting places and paths, by the learned potential PET-MAD-S 1.6 (82 atoms): 3,675 s on 8 vCPUs (AMD EPYC).", "r²SCAN+rVV10 climbing elastic band in our DFT code, with a search for lower electronic states at its top, 6 runs (82 atoms): 348 to 2,609 s each on 16 vCPUs (AMD EPYC, Intel Xeon).", "single points in our DFT code, with searches for lower electronic states, by r²SCAN+rVV10, rev-vdW-DF2, RPBE, 6 runs (1 to 82 atoms): 38 to 1,038 s each on 16 vCPUs (AMD EPYC).", "HSE06+rVV10 single point in our DFT code, started from r²SCAN+rVV10's, with searches for lower electronic states, 6 runs (1 to 82 atoms): 14 to 62 s each on one H200.", "single points in our DFT code, with searches for lower electronic states, by r²SCAN+rVV10 (81 atoms): 213 s on 16 vCPUs (AMD EPYC).", "r²SCAN+rVV10 relaxation of the solid metal in our DFT code (1 atoms): 10 s on 8 vCPUs (AMD EPYC)."]}